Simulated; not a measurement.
{"formula": "La4GaSeS2", "space_group": "P2/m", "property": "electric field gradients and quadrupole couplings", "method": {"name": "r²SCAN+rVV10", "program": "dft", "known_error": "In our tests on 74 crystals, 83 quadrupole couplings of various elements lay typically 10% from the measured ones, and within 25% four times in five, though small ones can be far off."}, "notes": ["The gradients are for atoms at rest. Vzz is the tensor's principal value of largest size. A coupling is the size of eQVzz/h, for the isotope's tabulated quadrupole moment Q (Stone, IAEA, INDC(NDS)-0833, 2021). A site's number counts its element's sites in the structure's order."], "caution": "Some of these results are doubtful; see the notes after them.", "structure": {"cell": {"a": 7.41, "b": 4.194, "c": 7.467, "beta": 108.82}, "sites": [["La", "2m", 0.258, 0, 0.7569], ["La", "2n", 0.2591, 0.5, 0.2537], ["Ga", "1a", 0, 0, 0], ["Se", "1f", 0, 0.5, 0.5], ["S", "1e", 0.5, 0.5, 0], ["S", "1g", 0.5, 0, 0.5]], "relaxed_in": "r²SCAN+rVV10", "starting_structure": "a calculated one from the Alexandria database"}, "values": {"sites": {"La1": {"Vzz_1e21_V_per_m2": -4.44, "asymmetry": 0.42, "isotope": "139La", "quadrupole_coupling_size_MHz": 22.1, "highest_NQR_line_MHz": 4.65}, "La2": {"Vzz_1e21_V_per_m2": 4.94, "asymmetry": 0.06, "isotope": "139La", "quadrupole_coupling_size_MHz": 24.6, "highest_NQR_line_MHz": 5.27}, "Ga": {"Vzz_1e21_V_per_m2": 6.8, "asymmetry": 0.13, "Vzz_axis": "along b", "isotope": "69Ga", "quadrupole_coupling_size_MHz": 28.1, "highest_NQR_line_MHz": 14.1}, "Se": {"Vzz_1e21_V_per_m2": 2.63, "asymmetry": 0.97}, "S1": {"Vzz_1e21_V_per_m2": -1.17, "asymmetry": 0.89, "isotope": "33S", "quadrupole_coupling_size_MHz": 1.96, "highest_NQR_line_MHz": 1.1}, "S2": {"Vzz_1e21_V_per_m2": -1.6, "asymmetry": 0.57, "isotope": "33S", "quadrupole_coupling_size_MHz": 2.68, "highest_NQR_line_MHz": 1.41}}}, "ground_state": {"method": "r²SCAN+rVV10", "program": "dft", "energy_above_hull_meV_per_atom": 47, "magnetic_order": "none"}, "notes_on_the_results": {"notes": ["By Löwdin's projections, Ga's p orbital along the axis of Vzz holds 0.72 electrons, and the two across it 0.88 each on average. These counts move charge from anions to cations, so they compare only between sites with like neighbours, and to about 0.03 electron. In our tests an imbalance of under 0.2 electron followed the gradient poorly.", "At La1, La2, Se, S1 and S2, a coarser mesh of k-points may change the gradient by up to a quarter, or by 0.04 × 10²¹ V/m² where it is small.", "Where the asymmetry is near 1, Vzz's sign and axis say little."]}, "run_times": {"this_property": ["r²SCAN+rVV10 single point with electric field gradients, 2 runs (8 atoms): 23 s (864 k-points) and 34 s (1,760 k-points) on 16 vCPUs (AMD EPYC).", "r²SCAN+rVV10 single point (8 atoms, 384 k-points): 16 s on 16 vCPUs (AMD EPYC).", "Together these used 19 vCPU-minutes."]}}